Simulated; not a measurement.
{"material": "monolayer α-In₂Se₃ (octahedral In down) on Ir(111)", "family": "contacts to monolayer semiconductors", "design": {"channel": "octa-down-In2Se3", "contact": "Ir", "face": null}, "system": "monolayer α-In₂Se₃ (octahedral In down) on Ir(111)", "channel": "α-In₂Se₃ (octahedral In down)", "contact": "Ir", "contact_structure": "fcc", "contact_face": "(111)", "method": "One unstrained sheet on a slab of the contact, relaxed in r²SCAN+rVV10 by our DFT code, with 0.1 eV of Gaussian smearing, from a structure that the learned potential PET-MAD had chosen and relaxed. The free sheet's HSE06 band edges, with spin–orbit shifts from r²SCAN in VASP, are placed by the electrostatic potential at the sheet's innermost atoms. The values are the cells' weighted mean.", "check_against_measurements": {"summary": "Against published spectra of 18 monolayers on clean conductors (such as those of Bruix et al.), hole barriers were 0.20 eV off (root mean square, and 0.64 at worst), and the change from one channel to another 0.13 eV off, while three monolayer transistors' electron barriers (Xing et al. and Liu et al.) were 0.16 to 0.63 eV under the calculated ones. The change from one contact to another is much less sure: in those spectra it was 0.23 eV off, no better than predicting no change (0.20), and in devices, mostly of thicker flakes that were calculated as one sheet, it was 0.34 eV off against 0.42, a gain that rests on one laboratory's series, with only 5 of 14 large calculated changes measured at half their size or more. One more measured contact gave no result, as its relaxation didn't settle. A later comparison, with one spectrum each of MoSSe, WSSe, PtTe₂, phosphorene, arsenene and PbI₂ (such as that of Sakano et al.), was worse: their hole barriers were 0.38 eV off (0.73 for phosphorene), and a change of channel 0.41 eV, against 0.73 for predicting none. Beyond those, only the dichalcogenides of Mo and W, PtSe₂, InSe and GaSe were compared. The other properties, the metallic compounds and most of the other contacts weren't.", "properties": {"electron barrier": {"bar": "missed, with an error of 0.23 eV in a change of contact in spectra, against 0.20 for predicting no change, though it met the bar in devices and, over all the spectra, for a change of channel", "least_change_taken_as_resolved": "0.45 eV"}, "hole barrier": {"bar": "missed, with an error of 0.23 eV in a change of contact in spectra, against 0.20 for predicting no change, though it met the bar in devices and, over all the spectra, for a change of channel", "least_change_taken_as_resolved": "0.45 eV"}}, "failed": {"a barrier's change between two contacts, against spectra": "an error in a change of 0.23 eV, against a bar of 0.40 and 0.20 for predicting no change, though it beat that against devices"}}, "limits": "This is an ideal, clean and static contact to an undoped sheet, unlike a metal that is evaporated straight onto one. The free sheet's edges are moved rigidly, which leaves out the contact's screening of the gap and the mixing of their states. Barriers read from transistors can be far lower. Only pure Fe, Co and Ni have spin, and no charge density wave is looked for, though a contact's free top layer can relax into one. The sheet can shift one thin slab's work function by up to about 0.3 eV.", "notes": ["its edges are moved with the potential at its middle, so once carriers enter a band that lies on one side, the barriers can be off by about 0.3 eV"], "caution": "Some of these results are doubtful; see the notes after them.", "definitions": "The electron barrier is the sheet's conduction edge less the Fermi level, and the hole barrier the Fermi level less its valence edge. The spacing is between the two facing planes of atoms. The work of separation parts the two without letting either relax.", "free_sheet": {"structure": "α", "lattice_A": [4.028, 4.028], "ionisation_energy_eV": 6.893, "electron_affinity_eV": 5.355}, "values": {"electron_barrier_eV": -0.279, "hole_barrier_eV": 1.817, "work_function_of_slab_underside_eV": 5.633, "vacuum_level_change_on_adding_sheet_eV": -1.616, "rigid_work_of_separation_J_per_m2": 1.783, "spacing_between_outer_planes_A": 2.417}, "cells": [{"contact_thickness": "4 planes", "contact_strains": [-0.0093, -0.0093], "area_A2": 56.2, "weight": 0.5, "values": {"electron_barrier_eV": -0.268, "hole_barrier_eV": 1.806, "work_function_of_slab_underside_eV": 5.617, "vacuum_level_change_on_adding_sheet_eV": -1.596, "rigid_work_of_separation_J_per_m2": 1.715, "spacing_between_outer_planes_A": 2.422}, "largest_force_eV_per_A": 0.024, "structure_from_learned_potential": {"cell_A": [[8.056, 0.0, 0.0], [-4.028, 6.976, 0.0], [0.0, 0.0, 29.889]], "symbols": ["Se", "In", "Se", "In", "Se", "Se", "In", "Se", "In", "Se", "Se", "In", "Se", "In", "Se", "Se", "In", "Se", "In", "Se", "Ir", "Ir", "Ir", "Ir", "Ir", "Ir", "Ir", "Ir", "Ir", "Ir", "Ir", "Ir", "Ir", "Ir", "Ir", "Ir", "Ir", "Ir", "Ir", "Ir", "Ir", "Ir", "Ir", "Ir", "Ir", "Ir", "Ir", "Ir", "Ir", "Ir", "Ir", "Ir", "Ir", "Ir", "Ir", "Ir"], "positions_A": [[3.313, 2.752, 22.888], [3.366, 5.07, 21.621], [3.214, 4.968, 19.092], [5.368, 3.995, 17.749], [3.598, 2.576, 16.171], [1.334, 6.182, 22.889], [1.333, 8.547, 21.773], [1.338, 8.54, 19.245], [3.45, 7.314, 17.756], [1.342, 6.483, 16.174], [7.41, 2.753, 22.887], [7.353, 5.071, 21.621], [7.518, 4.971, 19.094], [9.399, 3.878, 15.851], [7.141, 2.576, 16.171], [5.361, 6.222, 22.88], [5.36, 8.524, 21.618], [5.366, 8.702, 19.09], [7.283, 7.315, 17.751], [5.369, 6.207, 15.975], [5.371, -0.007, 13.731], [4.02, 2.333, 13.729], [2.691, 0.005, 13.577], [2.709, 4.667, 13.542], [1.343, 2.302, 13.542], [-0.003, 0.005, 13.576], [-0.022, 4.668, 13.542], [6.722, 2.333, 13.728], [5.372, 4.649, 13.576], [2.685, 6.201, 11.382], [5.37, 1.55, 11.382], [0.0, 6.201, 11.382], [4.028, 3.876, 11.382], [2.685, 1.55, 11.382], [-2.685, 6.201, 11.382], [1.343, 3.876, 11.382], [0.0, 1.55, 11.382], [-1.343, 3.876, 11.382], [4.028, 5.426, 9.19], [6.713, 0.775, 9.19], [1.343, 5.426, 9.19], [5.37, 3.101, 9.19], [4.028, 0.775, 9.19], [-1.343, 5.426, 9.19], [2.685, 3.101, 9.19], [1.343, 0.775, 9.19], [0.0, 3.101, 9.19], [-2.685, 4.651, 7.0], [-4.028, 6.976, 7.0], [2.685, 4.651, 7.0], [-1.343, 2.326, 7.0], [5.37, 0.0, 7.0], [0.0, 4.651, 7.0], [4.028, 2.326, 7.0], [2.685, 0.0, 7.0], [1.343, 2.326, 7.0]]}, "structure_after_dft": {"cell_A": [[8.056, 0.0, 0.0], [-4.028, 6.976, 0.0], [0.0, 0.0, 29.889]], "symbols": ["Se", "In", "Se", "In", "Se", "Se", "In", "Se", "In", "Se", "Se", "In", "Se", "In", "Se", "Se", "In", "Se", "In", "Se", "Ir", "Ir", "Ir", "Ir", "Ir", "Ir", "Ir", "Ir", "Ir", "Ir", "Ir", "Ir", "Ir", "Ir", "Ir", "Ir", "Ir", "Ir", "Ir", "Ir", "Ir", "Ir", "Ir", "Ir", "Ir", "Ir", "Ir", "Ir", "Ir", "Ir", "Ir", "Ir", "Ir", "Ir", "Ir", "Ir"], "positions_A": [[3.322, 2.739, 22.848], [3.357, 5.049, 21.563], [3.208, 4.956, 19.038], [5.369, 3.981, 17.691], [3.604, 2.572, 16.137], [1.339, 6.173, 22.848], [1.339, 8.534, 21.718], [1.341, 8.53, 19.191], [3.445, 7.315, 17.691], [1.342, 6.489, 16.137], [7.412, 2.739, 22.848], [7.377, 5.049, 21.564], [7.53, 4.957, 19.039], [9.398, 3.877, 15.871], [7.136, 2.572, 16.137], [5.367, 6.21, 22.796], [5.367, 8.531, 21.563], [5.369, 8.7, 19.037], [7.294, 7.315, 17.691], [5.37, 6.203, 15.773], [5.37, -0.03, 13.703], [4.002, 2.341, 13.703], [2.692, 0.004, 13.616], [2.694, 4.656, 13.554], [1.342, 2.315, 13.554], [-0.007, 0.004, 13.616], [-0.009, 4.656, 13.554], [6.739, 2.341, 13.703], [5.37, 4.643, 13.616], [2.685, 6.201, 11.421], [5.37, 1.55, 11.421], [0.0, 6.201, 11.421], [4.028, 3.876, 11.421], [2.685, 1.55, 11.421], [-2.685, 6.201, 11.421], [1.343, 3.876, 11.421], [0.0, 1.55, 11.421], [-1.343, 3.876, 11.421], [4.028, 5.426, 9.218], [6.713, 0.775, 9.218], [1.343, 5.426, 9.218], [5.37, 3.101, 9.218], [4.028, 0.775, 9.218], [-1.343, 5.426, 9.218], [2.685, 3.101, 9.218], [1.343, 0.775, 9.218], [0.0, 3.101, 9.218], [-2.685, 4.651, 7.037], [-4.028, 6.976, 7.037], [2.685, 4.651, 7.037], [-1.343, 2.326, 7.037], [5.37, 0.0, 7.037], [0.0, 4.651, 7.037], [4.028, 2.326, 7.037], [2.685, 0.0, 7.037], [1.343, 2.326, 7.037]]}}, {"contact_thickness": "5 planes", "contact_strains": [-0.0093, -0.0093], "area_A2": 56.2, "weight": 0.5, "values": {"electron_barrier_eV": -0.289, "hole_barrier_eV": 1.827, "work_function_of_slab_underside_eV": 5.649, "vacuum_level_change_on_adding_sheet_eV": -1.636, "rigid_work_of_separation_J_per_m2": 1.851, "spacing_between_outer_planes_A": 2.413}, "largest_force_eV_per_A": 0.006, "structure_from_learned_potential": {"cell_A": [[8.056, 0.0, 0.0], [-4.028, 6.976, 0.0], [0.0, 0.0, 32.124]], "symbols": ["Se", "In", "Se", "In", "Se", "Se", "In", "Se", "In", "Se", "Se", "In", "Se", "In", "Se", "Se", "In", "Se", "In", "Se", "Ir", "Ir", "Ir", "Ir", "Ir", "Ir", "Ir", "Ir", "Ir", "Ir", "Ir", "Ir", "Ir", "Ir", "Ir", "Ir", "Ir", "Ir", "Ir", "Ir", "Ir", "Ir", "Ir", "Ir", "Ir", "Ir", "Ir", "Ir", "Ir", "Ir", "Ir", "Ir", "Ir", "Ir", "Ir", "Ir", "Ir", "Ir", "Ir", "Ir", "Ir", "Ir", "Ir", "Ir", "Ir"], "positions_A": [[0.641, 2.717, 25.124], [0.692, 5.034, 23.855], [0.534, 4.957, 21.325], [2.687, 3.99, 19.983], [0.912, 2.572, 18.414], [-1.341, 6.147, 25.121], [-1.34, 8.512, 24.009], [-1.342, 8.531, 21.483], [0.763, 7.31, 19.998], [-1.341, 6.484, 18.413], [4.736, 2.719, 25.123], [4.68, 5.035, 23.851], [4.842, 4.957, 21.322], [6.715, 3.879, 18.09], [4.46, 2.574, 18.413], [2.689, 6.184, 25.114], [2.687, 8.487, 23.86], [2.688, 8.683, 21.332], [4.602, 7.307, 19.987], [2.681, 6.203, 18.176], [5.367, 0.004, 15.818], [4.037, 2.332, 15.975], [2.686, -0.007, 15.975], [2.688, 4.647, 15.819], [1.336, 2.332, 15.977], [0.007, 0.005, 15.82], [0.024, 4.665, 15.782], [6.715, 2.302, 15.782], [5.35, 4.666, 15.782], [2.685, 6.201, 13.635], [5.37, 1.55, 13.635], [0.0, 6.201, 13.635], [4.028, 3.876, 13.635], [2.685, 1.55, 13.635], [-2.685, 6.201, 13.635], [1.343, 3.876, 13.635], [0.0, 1.55, 13.635], [-1.343, 3.876, 13.635], [4.028, 5.426, 11.407], [6.713, 0.775, 11.407], [1.343, 5.426, 11.407], [5.37, 3.101, 11.407], [4.028, 0.775, 11.407], [-1.343, 5.426, 11.407], [2.685, 3.101, 11.407], [1.343, 0.775, 11.407], [0.0, 3.101, 11.407], [-2.685, 4.651, 9.182], [-4.028, 6.976, 9.182], [2.685, 4.651, 9.182], [-1.343, 2.326, 9.182], [5.37, 0.0, 9.182], [0.0, 4.651, 9.182], [4.028, 2.326, 9.182], [2.685, 0.0, 9.182], [1.343, 2.326, 9.182], [-1.343, 3.876, 7.0], [-2.685, 6.201, 7.0], [4.028, 3.876, 7.0], [0.0, 1.55, 7.0], [2.685, 6.201, 7.0], [1.343, 3.876, 7.0], [5.37, 1.55, 7.0], [0.0, 6.201, 7.0], [2.685, 1.55, 7.0]]}, "structure_after_dft": {"cell_A": [[8.056, 0.0, 0.0], [-4.028, 6.976, 0.0], [0.0, 0.0, 32.124]], "symbols": ["Se", "In", "Se", "In", "Se", "Se", "In", "Se", "In", "Se", "Se", "In", "Se", "In", "Se", "Se", "In", "Se", "In", "Se", "Ir", "Ir", "Ir", "Ir", "Ir", "Ir", "Ir", "Ir", "Ir", "Ir", "Ir", "Ir", "Ir", "Ir", "Ir", "Ir", "Ir", "Ir", "Ir", "Ir", "Ir", "Ir", "Ir", "Ir", "Ir", "Ir", "Ir", "Ir", "Ir", "Ir", "Ir", "Ir", "Ir", "Ir", "Ir", "Ir", "Ir", "Ir", "Ir", "Ir", "Ir", "Ir", "Ir", "Ir", "Ir"], "positions_A": [[0.639, 2.726, 25.07], [0.677, 5.035, 23.784], [0.521, 4.95, 21.258], [2.685, 3.973, 19.917], [0.918, 2.569, 18.369], [-1.342, 6.157, 25.069], [-1.342, 8.521, 23.947], [-1.344, 8.524, 21.419], [0.756, 7.313, 19.918], [-1.343, 6.486, 18.369], [4.733, 2.726, 25.07], [4.694, 5.035, 23.784], [4.849, 4.949, 21.257], [6.713, 3.875, 18.092], [4.452, 2.569, 18.37], [2.686, 6.195, 25.018], [2.686, 8.514, 23.785], [2.685, 8.697, 21.258], [4.612, 7.312, 19.916], [2.685, 6.201, 17.983], [5.361, 0.006, 15.85], [4.054, 2.34, 15.945], [2.685, -0.03, 15.945], [2.685, 4.639, 15.85], [1.317, 2.34, 15.945], [0.01, 0.005, 15.85], [0.012, 4.658, 15.783], [6.713, 2.312, 15.783], [5.359, 4.658, 15.783], [2.685, 6.201, 13.655], [5.37, 1.55, 13.655], [0.0, 6.201, 13.655], [4.028, 3.876, 13.655], [2.685, 1.55, 13.655], [-2.685, 6.201, 13.655], [1.343, 3.876, 13.655], [0.0, 1.55, 13.655], [-1.343, 3.876, 13.655], [4.028, 5.426, 11.436], [6.713, 0.775, 11.436], [1.343, 5.426, 11.436], [5.37, 3.101, 11.436], [4.028, 0.775, 11.436], [-1.343, 5.426, 11.436], [2.685, 3.101, 11.436], [1.343, 0.775, 11.436], [0.0, 3.101, 11.436], [-2.685, 4.651, 9.223], [-4.028, 6.976, 9.223], [2.685, 4.651, 9.223], [-1.343, 2.326, 9.223], [5.37, 0.0, 9.223], [0.0, 4.651, 9.223], [4.028, 2.326, 9.223], [2.685, 0.0, 9.223], [1.343, 2.326, 9.223], [-1.343, 3.876, 7.043], [-2.685, 6.201, 7.043], [4.028, 3.876, 7.043], [0.0, 1.55, 7.043], [2.685, 6.201, 7.043], [1.343, 3.876, 7.043], [5.37, 1.55, 7.043], [0.0, 6.201, 7.043], [2.685, 1.55, 7.043]]}}], "notes_on_the_results": {"notes": ["the sheet is polar, so its ionisation energy and affinity are those of the side that faces the contact; on the free sheet's far side the vacuum level differs from that side's by −1.36 eV, in r²SCAN", "in the slab's own method the sheet's conduction edge lies at −0.41 eV from the Fermi level, so with 0.1 eV of smearing electrons enter that band and hold the Fermi level there; the electron barrier uses HSE06's edge with its spin–orbit shift, which lies at +0.13 eV from that one", "a bond in the sheet has changed by over 10%, so the barriers only say where the free sheet's edges would lie"]}, "run_times": ["starting structure from the learned potential PET-MAD, 2 runs (56 to 65 atoms): 63 to 76 s each on 16 vCPUs (AMD EPYC).", "r²SCAN+rVV10 relaxation in our DFT code, 2 runs (56 to 65 atoms): 771 to 1,206 s each on 16 vCPUs (AMD EPYC).", "r²SCAN+rVV10 single point in our DFT code, 2 runs (56 to 65 atoms): 186 to 231 s each on 16 vCPUs (AMD EPYC).", "r²SCAN+rVV10 single points on the whole and its two parts in our DFT code, 2 runs (56 to 65 atoms): 317 to 541 s each on 16 vCPUs (Intel Xeon)."]}